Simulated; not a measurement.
{"material": "amorphous Ga₀.₉Y₀.₁O₁.₅ on 4H-SiC", "family": "amorphous insulators on GaN and silicon carbide", "design": {"channel": "4H-SiC", "host": "Ga", "guest": "Y", "share": 0.1, "nitrogen": 0}, "what": "one periodic stack of amorphous Ga₀.₉Y₀.₁O₁.₅ and 4H-SiC(0001), with two interfaces", "formula": "Ga40Y4C120H24O78Si120", "method": "Quenched from the melt with the learned potential PET-MAD, and partly relaxed in r²SCAN with the channel's inner planes held. The barriers use this stack's line-up, HSE06 edges for the channel, and dielectric-dependent PBE0 edges for the vibrating glass. The channel is two mirrored halves, whose backs are capped with hydrogen and face each other across a gap.", "check_against_measurements": {"summary": "Barriers for holes were compared with 18 photoemission values from three groups, mostly of simple oxides on GaN. A change of insulator within one group's values was 0.63 eV off, against 1.03 eV for predicting no change, but among the metal oxides alone it was hardly better than predicting no change. Barriers for electrons failed the same check (1.6 eV off, no better than no change), and oxynitrides, the interface's own dipole and the other properties are unchecked.", "properties": {"barrier for holes": {"bar": "missed, with an error in a change of 0.63 eV, where 0.5 was allowed and predicting no change gives 1.03", "least_change_taken_as_resolved": "0.65 eV"}}, "failed": {"barrier for electrons": "an error in a change of 1.63 eV, against a bar of 0.50 and 1.60 for predicting no change"}}, "caveats": ["The hybrid's gaps of these glasses can miss those of real films by about 2 eV either way. Silica's is 9.9 eV against a measured 8.9 (Afanas'ev and Stesmans, 2000), and MgO's barriers on GaN are 2.3 eV for holes and 0.1 for electrons, against a measured 1.2 and 2.8 (Supardan and colleagues, 2019)."], "caution": "Some of these results are doubtful; see the notes after them.", "quench_ps": 13.8, "barriers_ev": {"electrons": -1.205, "holes": 2.938}, "r2scan_gap_at_one_k_point_ev": 1.344, "largest_force_left_ev_angstrom": 0.033, "structure_from_learned_potential": {"lattice_angstrom": [[9.228, 5.328, 0.0], [-9.228, 5.328, 0.0], [0.0, 0.0, 44.993]], "sites_fractional": [["Si", 0.0025, 0.4989, 0.6085], ["Si", 0.1666, 0.8314, 0.6089], ["Si", 0.0003, 0.9994, 0.6104], ["Si", 0.1633, 0.331, 0.6096], ["Si", 0.3361, 0.6681, 0.6098], ["Si", 0.33, 0.1643, 0.6082], ["Si", 0.4985, 0.4971, 0.6085], ["Si", 0.6629, 0.8297, 0.6108], ["Si", 0.4988, 0.9988, 0.6086], ["Si", 0.6665, 0.3313, 0.6084], ["Si", 0.8342, 0.6671, 0.6081], ["Si", 0.8317, 0.1675, 0.6094], ["C", 0.1686, 0.6663, 0.5951], ["C", 0.3324, 0.9981, 0.5948], ["C", 0.1644, 0.166, 0.595], ["C", 0.3317, 0.4995, 0.596], ["C", 0.5001, 0.8327, 0.5954], ["C", 0.4993, 0.3307, 0.5946], ["C", 0.6663, 0.6664, 0.595], ["C", 0.8315, 0.998, 0.5967], ["C", 0.6648, 0.1648, 0.5949], ["C", 0.8343, 0.4994, 0.5952], ["C", 0.0009, 0.8335, 0.5953], ["C", 0.9987, 0.3318, 0.5947], ["Si", 0.1672, 0.6666, 0.5532], ["Si", 0.3331, 0.9996, 0.553], ["Si", 0.1659, 0.1665, 0.5532], ["Si", 0.3328, 0.4999, 0.5536], ["Si", 0.5001, 0.8331, 0.5533], ["Si", 0.4999, 0.3328, 0.553], ["Si", 0.6666, 0.667, 0.5532], ["Si", 0.8329, 0.9995, 0.554], ["Si", 0.6662, 0.1663, 0.553], ["Si", 0.8334, 0.4999, 0.5531], ["Si", 0.0002, 0.8336, 0.5533], ["Si", 0.9998, 0.3329, 0.5531], ["C", 0.1667, 0.5, 0.5392], ["C", 0.3333, 0.8333, 0.5392], ["C", 0.1667, 1.0, 0.5392], ["C", 0.3333, 0.3333, 0.5392], ["C", 0.5, 0.6667, 0.5392], ["C", 0.5, 0.1667, 0.5392], ["C", 0.6667, 0.5, 0.5392], ["C", 0.8333, 0.8333, 0.5392], ["C", 0.6667, 1.0, 0.5392], ["C", 0.8333, 0.3333, 0.5392], ["C", 0.0, 0.6667, 0.5392], ["C", 0.0, 0.1667, 0.5392], ["Si", 0.1667, 0.5, 0.4972], ["Si", 0.3333, 0.8333, 0.4972], ["Si", 0.1667, 1.0, 0.4972], ["Si", 0.3333, 0.3333, 0.4972], ["Si", 0.5, 0.6667, 0.4972], ["Si", 0.5, 0.1667, 0.4972], ["Si", 0.6667, 0.5, 0.4972], ["Si", 0.8333, 0.8333, 0.4972], ["Si", 0.6667, 1.0, 0.4972], ["Si", 0.8333, 0.3333, 0.4972], ["Si", 0.0, 0.6667, 0.4972], ["Si", 0.0, 0.1667, 0.4972], ["C", 0.1667, 0.6667, 0.4831], ["C", 0.3333, 0.0, 0.4831], ["C", 0.1667, 0.1667, 0.4831], ["C", 0.3333, 0.5, 0.4831], ["C", 0.5, 0.8333, 0.4831], ["C", 0.5, 0.3333, 0.4831], ["C", 0.6667, 0.6667, 0.4831], ["C", 0.8333, 0.0, 0.4831], ["C", 0.6667, 0.1667, 0.4831], ["C", 0.8333, 0.5, 0.4831], ["C", 0.0, 0.8333, 0.4831], ["C", 0.0, 0.3333, 0.4831], ["Si", 0.1667, 0.6667, 0.4412], ["Si", 0.3333, 0.0, 0.4412], ["Si", 0.1667, 0.1667, 0.4412], ["Si", 0.3333, 0.5, 0.4412], ["Si", 0.5, 0.8333, 0.4412], ["Si", 0.5, 0.3333, 0.4412], ["Si", 0.6667, 0.6667, 0.4412], ["Si", 0.8333, 0.0, 0.4412], ["Si", 0.6667, 0.1667, 0.4412], ["Si", 0.8333, 0.5, 0.4412], ["Si", 0.0, 0.8333, 0.4412], ["Si", 0.0, 0.3333, 0.4412], ["C", 1.0, 0.5, 0.4273], ["C", 0.1667, 0.8333, 0.4273], ["C", 0.0, 0.0, 0.4273], ["C", 0.1667, 0.3333, 0.4273], ["C", 0.3333, 0.6667, 0.4273], ["C", 0.3333, 0.1667, 0.4273], ["C", 0.5, 0.5, 0.4273], ["C", 0.6667, 0.8333, 0.4273], ["C", 0.5, 1.0, 0.4273], ["C", 0.6667, 0.3333, 0.4273], ["C", 0.8333, 0.6667, 0.4273], ["C", 0.8333, 0.1667, 0.4273], ["Si", 1.0, 0.5, 0.3852], ["Si", 0.1667, 0.8333, 0.3852], ["Si", 0.0, 0.0, 0.3852], ["Si", 0.1667, 0.3333, 0.3852], ["Si", 0.3333, 0.6667, 0.3852], ["Si", 0.3333, 0.1667, 0.3852], ["Si", 0.5, 0.5, 0.3852], ["Si", 0.6667, 0.8333, 0.3852], ["Si", 0.5, 1.0, 0.3852], ["Si", 0.6667, 0.3333, 0.3852], ["Si", 0.8333, 0.6667, 0.3852], ["Si", 0.8333, 0.1667, 0.3852], ["C", 0.1667, 0.6667, 0.3712], ["C", 0.3333, 0.0, 0.3712], ["C", 0.1667, 0.1667, 0.3712], ["C", 0.3333, 0.5, 0.3712], ["C", 0.5, 0.8333, 0.3712], ["C", 0.5, 0.3333, 0.3712], ["C", 0.6667, 0.6667, 0.3712], ["C", 0.8333, 0.0, 0.3712], ["C", 0.6667, 0.1667, 0.3712], ["C", 0.8333, 0.5, 0.3712], ["C", 0.0, 0.8333, 0.3712], ["C", 0.0, 0.3333, 0.3712], ["H", 0.1667, 0.6667, 0.3474], ["H", 0.3333, 0.0, 0.3474], ["H", 0.1667, 0.1667, 0.3474], ["H", 0.3333, 0.5, 0.3474], ["H", 0.5, 0.8333, 0.3474], ["H", 0.5, 0.3333, 0.3474], ["H", 0.6667, 0.6667, 0.3474], ["H", 0.8333, 0.0, 0.3474], ["H", 0.6667, 0.1667, 0.3474], ["H", 0.8333, 0.5, 0.3474], ["H", 0.0, 0.8333, 0.3474], ["H", 0.0, 0.3333, 0.3474], ["Si", 0.0041, 0.5057, 0.9998], ["Si", 0.1705, 0.8374, 0.9985], ["Si", 0.0031, 0.0062, 0.0001], ["Si", 0.1722, 0.3389, 0.9999], ["Si", 0.3358, 0.6702, 0.9984], ["Si", 0.3328, 0.1702, 0.9981], ["Si", 0.5056, 0.5051, 0.0005], ["Si", 0.6704, 0.8391, 0.9996], ["Si", 0.5055, 0.0069, 0.9982], ["Si", 0.6711, 0.3382, 0.0008], ["Si", 0.8347, 0.6685, 0.9995], ["Si", 0.8364, 0.1706, 0.0004], ["C", 0.1713, 0.6715, 0.0136], ["C", 0.3371, 0.0046, 0.0126], ["C", 0.1686, 0.171, 0.0142], ["C", 0.3374, 0.505, 0.0138], ["C", 0.5023, 0.8376, 0.0126], ["C", 0.5015, 0.336, 0.0134], ["C", 0.6707, 0.6723, 0.0139], ["C", 0.8354, 0.0033, 0.0142], ["C", 0.6696, 0.1702, 0.0142], ["C", 0.837, 0.5051, 0.0145], ["C", 0.0022, 0.8369, 0.0128], ["C", 0.0041, 0.3375, 0.0134], ["Si", 0.1678, 0.6678, 0.0554], ["Si", 0.3342, 0.0009, 0.055], ["Si", 0.1671, 0.1674, 0.0558], ["Si", 0.3338, 0.5009, 0.0557], ["Si", 0.5001, 0.8341, 0.0552], ["Si", 0.4997, 0.3333, 0.0555], ["Si", 0.6675, 0.6677, 0.0558], ["Si", 0.8335, 0.0004, 0.056], ["Si", 0.6668, 0.1669, 0.0559], ["Si", 0.8341, 0.5011, 0.056], ["Si", 0.0005, 0.8338, 0.0553], ["Si", 0.0007, 0.334, 0.0556], ["C", 0.1667, 0.5, 0.0698], ["C", 0.3333, 0.8333, 0.0698], ["C", 0.1667, 1.0, 0.0698], ["C", 0.3333, 0.3333, 0.0698], ["C", 0.5, 0.6667, 0.0698], ["C", 0.5, 0.1667, 0.0698], ["C", 0.6667, 0.5, 0.0698], ["C", 0.8333, 0.8333, 0.0698], ["C", 0.6667, 1.0, 0.0698], ["C", 0.8333, 0.3333, 0.0698], ["C", 0.0, 0.6667, 0.0698], ["C", 0.0, 0.1667, 0.0698], ["Si", 0.1667, 0.5, 0.1119], ["Si", 0.3333, 0.8333, 0.1119], ["Si", 0.1667, 1.0, 0.1119], ["Si", 0.3333, 0.3333, 0.1119], ["Si", 0.5, 0.6667, 0.1119], ["Si", 0.5, 0.1667, 0.1119], ["Si", 0.6667, 0.5, 0.1119], ["Si", 0.8333, 0.8333, 0.1119], ["Si", 0.6667, 1.0, 0.1119], ["Si", 0.8333, 0.3333, 0.1119], ["Si", 0.0, 0.6667, 0.1119], ["Si", 0.0, 0.1667, 0.1119], ["C", 0.1667, 0.6667, 0.1259], ["C", 0.3333, 0.0, 0.1259], ["C", 0.1667, 0.1667, 0.1259], ["C", 0.3333, 0.5, 0.1259], ["C", 0.5, 0.8333, 0.1259], ["C", 0.5, 0.3333, 0.1259], ["C", 0.6667, 0.6667, 0.1259], ["C", 0.8333, 0.0, 0.1259], ["C", 0.6667, 0.1667, 0.1259], ["C", 0.8333, 0.5, 0.1259], ["C", 0.0, 0.8333, 0.1259], ["C", 0.0, 0.3333, 0.1259], ["Si", 0.1667, 0.6667, 0.1679], ["Si", 0.3333, 0.0, 0.1679], ["Si", 0.1667, 0.1667, 0.1679], ["Si", 0.3333, 0.5, 0.1679], ["Si", 0.5, 0.8333, 0.1679], ["Si", 0.5, 0.3333, 0.1679], ["Si", 0.6667, 0.6667, 0.1679], ["Si", 0.8333, 0.0, 0.1679], ["Si", 0.6667, 0.1667, 0.1679], ["Si", 0.8333, 0.5, 0.1679], ["Si", 0.0, 0.8333, 0.1679], ["Si", 0.0, 0.3333, 0.1679], ["C", 1.0, 0.5, 0.1818], ["C", 0.1667, 0.8333, 0.1818], ["C", 0.0, 0.0, 0.1818], ["C", 0.1667, 0.3333, 0.1818], ["C", 0.3333, 0.6667, 0.1818], ["C", 0.3333, 0.1667, 0.1818], ["C", 0.5, 0.5, 0.1818], ["C", 0.6667, 0.8333, 0.1818], ["C", 0.5, 1.0, 0.1818], ["C", 0.6667, 0.3333, 0.1818], ["C", 0.8333, 0.6667, 0.1818], ["C", 0.8333, 0.1667, 0.1818], ["Si", 1.0, 0.5, 0.2238], ["Si", 0.1667, 0.8333, 0.2238], ["Si", 0.0, 0.0, 0.2238], ["Si", 0.1667, 0.3333, 0.2238], ["Si", 0.3333, 0.6667, 0.2238], ["Si", 0.3333, 0.1667, 0.2238], ["Si", 0.5, 0.5, 0.2238], ["Si", 0.6667, 0.8333, 0.2238], ["Si", 0.5, 1.0, 0.2238], ["Si", 0.6667, 0.3333, 0.2238], ["Si", 0.8333, 0.6667, 0.2238], ["Si", 0.8333, 0.1667, 0.2238], ["C", 0.1667, 0.6667, 0.2379], ["C", 0.3333, 0.0, 0.2379], ["C", 0.1667, 0.1667, 0.2379], ["C", 0.3333, 0.5, 0.2379], ["C", 0.5, 0.8333, 0.2379], ["C", 0.5, 0.3333, 0.2379], ["C", 0.6667, 0.6667, 0.2379], ["C", 0.8333, 0.0, 0.2379], ["C", 0.6667, 0.1667, 0.2379], ["C", 0.8333, 0.5, 0.2379], ["C", 0.0, 0.8333, 0.2379], ["C", 0.0, 0.3333, 0.2379], ["H", 0.1667, 0.6667, 0.2616], ["H", 0.3333, 0.0, 0.2616], ["H", 0.1667, 0.1667, 0.2616], ["H", 0.3333, 0.5, 0.2616], ["H", 0.5, 0.8333, 0.2616], ["H", 0.5, 0.3333, 0.2616], ["H", 0.6667, 0.6667, 0.2616], ["H", 0.8333, 0.0, 0.2616], ["H", 0.6667, 0.1667, 0.2616], ["H", 0.8333, 0.5, 0.2616], ["H", 0.0, 0.8333, 0.2616], ["H", 0.0, 0.3333, 0.2616], ["O", 0.3768, 0.2062, 0.8625], ["O", 0.022, 0.5031, 0.6449], ["Ga", 0.1725, 0.1821, 0.9397], ["O", 0.1776, 0.0408, 0.9101], ["O", 0.2166, 0.0433, 0.6951], ["Ga", 0.8486, 0.5704, 0.7874], ["Ga", 0.3562, 0.5065, 0.9419], ["O", 0.533, 0.8502, 0.8705], ["O", 0.1986, 0.617, 0.7586], ["O", 0.1349, 0.0254, 0.8149], ["Ga", 0.3659, 0.0936, 0.897], ["O", 0.9925, 0.3246, 0.7495], ["O", 0.0059, 0.1457, 0.9141], ["O", 0.0214, 0.0631, 0.7558], ["Ga", 0.4732, 0.434, 0.7771], ["Ga", 0.8863, 0.2684, 0.7831], ["Ga", 0.7543, 0.3143, 0.8387], ["Ga", 0.9916, 0.3286, 0.6721], ["O", 0.8293, 0.1615, 0.9639], ["O", 0.1486, 0.3198, 0.6459], ["O", 0.3429, 0.6823, 0.6473], ["O", 0.6819, 0.8453, 0.9624], ["O", 0.5034, 0.1573, 0.6904], ["O", 0.3148, 0.1697, 0.9625], ["O", 0.3188, 0.2768, 0.7972], ["O", 0.6422, 0.4935, 0.7995], ["Ga", 0.0319, 0.0585, 0.8804], ["O", 0.6813, 0.417, 0.8574], ["Ga", 0.153, 0.8552, 0.9241], ["O", 0.3404, 0.3229, 0.6935], ["O", 0.1678, 0.4993, 0.8194], ["O", 0.6665, 0.5909, 0.6936], ["Ga", 0.0293, 0.4977, 0.7349], ["O", 0.4435, 0.6607, 0.7104], ["Ga", 0.3298, 0.1416, 0.8236], ["O", 0.0021, 0.9935, 0.6467], ["Y", 0.1636, 0.8673, 0.7277], ["O", 0.6848, 0.3427, 0.9649], ["O", 0.4965, 0.9997, 0.6457], ["Y", 0.848, 0.1151, 0.7247], ["O", 0.4411, 0.0595, 0.8127], ["Ga", 0.6225, 0.5333, 0.8386], ["O", 0.4925, 0.3995, 0.739], ["Ga", 0.3297, 0.3539, 0.874], ["Ga", 0.3665, 0.6015, 0.8191], ["Ga", 0.1678, 0.6812, 0.7975], ["O", 0.4701, 0.8704, 0.7615], ["O", 0.193, 0.8473, 0.7771], ["O", 0.3461, 0.7666, 0.8196], ["O", 0.3094, 0.8296, 0.6924], ["Ga", 0.0027, 0.8332, 0.8235], ["O", 0.8159, 0.3726, 0.9159], ["O", 0.827, 0.1868, 0.6453], ["Ga", 0.7901, 0.1426, 0.88], ["Ga", 0.503, 0.9403, 0.8368], ["O", 0.7252, 0.114, 0.7686], ["O", 0.4355, 0.5049, 0.8455], ["O", 0.3428, 0.6652, 0.9617], ["Ga", 0.3867, 0.6799, 0.7482], ["O", 0.9101, 0.3232, 0.861], ["O", 0.7455, 0.7139, 0.8526], ["O", 0.6429, 0.1272, 0.853], ["O", 0.7005, 0.5661, 0.9076], ["Ga", 0.8623, 0.7374, 0.89], ["Ga", 0.8879, 0.5402, 0.9404], ["Ga", 0.8487, 0.0151, 0.939], ["Ga", 0.6527, 0.923, 0.7768], ["O", 0.6519, 0.9826, 0.693], ["O", 0.5156, 0.5199, 0.964], ["O", 0.6314, 0.8823, 0.8165], ["O", 0.0113, 0.8814, 0.8644], ["O", 0.3113, 0.1468, 0.6441], ["O", 0.3234, 0.9034, 0.9028], ["Y", 0.8311, 0.8279, 0.6775], ["Ga", 0.8927, 0.8633, 0.7548], ["O", 0.6722, 0.3368, 0.6453], ["O", 0.5246, 0.0176, 0.9616], ["O", 0.9464, 0.8277, 0.7184], ["O", 0.7276, 0.8679, 0.7466], ["O", 0.3146, 0.3528, 0.9137], ["Y", 0.4859, 0.8491, 0.9232], ["Ga", 0.1759, 0.6642, 0.6676], ["O", 0.5037, 0.4904, 0.6442], ["O", 0.989, 0.2071, 0.8067], ["O", 0.102, 0.5191, 0.6969], ["O", 0.0075, 0.5127, 0.9641], ["Ga", 0.6683, 0.1593, 0.6747], ["O", 0.4952, 0.6528, 0.9174], ["Ga", 0.6662, 0.6761, 0.938], ["O", 0.8565, 0.0292, 0.8622], ["Ga", 0.4942, 0.823, 0.6762], ["O", 0.1912, 0.3486, 0.963], ["O", 0.8063, 0.8443, 0.914], ["O", 0.8288, 0.2839, 0.6974], ["Ga", 0.1133, 0.1526, 0.7891], ["O", 0.0037, 0.0233, 0.9636], ["O", 0.8737, 0.7697, 0.7904], ["Ga", 0.6858, 0.1962, 0.9421], ["Ga", 0.1721, 0.177, 0.672], ["O", 0.4363, 0.5894, 0.7808], ["O", 0.8229, 0.3799, 0.8017], ["O", 0.5407, 0.2076, 0.9124], ["Ga", 0.3377, 0.0082, 0.6685], ["O", 0.0025, 0.6575, 0.8183], ["O", 0.0153, 0.1751, 0.6915], ["O", 0.1753, 0.827, 0.6457], ["O", 0.8289, 0.6637, 0.6449], ["Ga", 0.6629, 0.4923, 0.6606], ["Ga", 0.0585, 0.3299, 0.8393], ["Ga", 0.6935, 0.8545, 0.8543], ["O", 0.1461, 0.2432, 0.859], ["Ga", 0.476, 0.5058, 0.7057], ["O", 0.1709, 0.8343, 0.9628], ["Ga", 0.3892, 0.9802, 0.7748], ["Ga", 0.6671, 0.3867, 0.8988], ["O", 0.7069, 0.0595, 0.9155], ["Ga", 0.4004, 0.2114, 0.7161], ["O", 0.8201, 0.6544, 0.9626], ["O", 0.9892, 0.6931, 0.9112], ["O", 0.9285, 0.5794, 0.751], ["O", 0.6487, 0.8188, 0.6474], ["O", 0.3531, 0.0807, 0.7469]]}, "structure_after_r2scan": {"lattice_angstrom": [[9.228, 5.328, 0.0], [-9.228, 5.328, 0.0], [0.0, 0.0, 44.993]], "sites_fractional": [["Si", 0.0017, 0.4984, 0.6089], ["Si", 0.1647, 0.8306, 0.609], ["Si", 0.9984, 0.9983, 0.6106], ["Si", 0.1618, 0.3297, 0.6099], ["Si", 0.334, 0.6672, 0.6095], ["Si", 0.3279, 0.1631, 0.6085], ["Si", 0.4966, 0.4962, 0.6086], ["Si", 0.6621, 0.8298, 0.6101], ["Si", 0.4972, 0.9985, 0.6078], ["Si", 0.6648, 0.3306, 0.6082], ["Si", 0.8321, 0.6656, 0.6082], ["Si", 0.8307, 0.1674, 0.6093], ["C", 0.1668, 0.6656, 0.5952], ["C", 0.3308, 0.9977, 0.5949], ["C", 0.1631, 0.1652, 0.5953], ["C", 0.33, 0.4985, 0.5962], ["C", 0.4986, 0.8322, 0.5952], ["C", 0.4974, 0.3297, 0.5948], ["C", 0.6648, 0.6655, 0.595], ["C", 0.8307, 0.9983, 0.5967], ["C", 0.6638, 0.1645, 0.5948], ["C", 0.8334, 0.4985, 0.5955], ["C", 0.999, 0.8324, 0.5956], ["C", 0.998, 0.3315, 0.595], ["Si", 0.1669, 0.6664, 0.5532], ["Si", 0.3327, 0.9995, 0.553], ["Si", 0.1656, 0.1664, 0.5534], ["Si", 0.3324, 0.4997, 0.5536], ["Si", 0.4998, 0.8328, 0.5531], ["Si", 0.4994, 0.3324, 0.5531], ["Si", 0.6664, 0.6669, 0.5532], ["Si", 0.833, 0.9996, 0.5539], ["Si", 0.6661, 0.1663, 0.5529], ["Si", 0.8335, 0.4997, 0.5532], ["Si", 0.9999, 0.8334, 0.5534], ["Si", 0.9998, 0.3329, 0.5532], ["C", 0.1667, 0.5, 0.5392], ["C", 0.3333, 0.8333, 0.5392], ["C", 0.1667, 1.0, 0.5392], ["C", 0.3333, 0.3333, 0.5392], ["C", 0.5, 0.6667, 0.5392], ["C", 0.5, 0.1667, 0.5392], ["C", 0.6667, 0.5, 0.5392], ["C", 0.8333, 0.8333, 0.5392], ["C", 0.6667, 1.0, 0.5392], ["C", 0.8333, 0.3333, 0.5392], ["C", 0.0, 0.6667, 0.5392], ["C", 0.0, 0.1667, 0.5392], ["Si", 0.1667, 0.5, 0.4972], ["Si", 0.3333, 0.8333, 0.4972], ["Si", 0.1667, 1.0, 0.4972], ["Si", 0.3333, 0.3333, 0.4972], ["Si", 0.5, 0.6667, 0.4972], ["Si", 0.5, 0.1667, 0.4972], ["Si", 0.6667, 0.5, 0.4972], ["Si", 0.8333, 0.8333, 0.4972], ["Si", 0.6667, 1.0, 0.4972], ["Si", 0.8333, 0.3333, 0.4972], ["Si", 0.0, 0.6667, 0.4972], ["Si", 0.0, 0.1667, 0.4972], ["C", 0.1667, 0.6667, 0.4831], ["C", 0.3333, 0.0, 0.4831], ["C", 0.1667, 0.1667, 0.4831], ["C", 0.3333, 0.5, 0.4831], ["C", 0.5, 0.8333, 0.4831], ["C", 0.5, 0.3333, 0.4831], ["C", 0.6667, 0.6667, 0.4831], ["C", 0.8333, 0.0, 0.4831], ["C", 0.6667, 0.1667, 0.4831], ["C", 0.8333, 0.5, 0.4831], ["C", 0.0, 0.8333, 0.4831], ["C", 0.0, 0.3333, 0.4831], ["Si", 0.1667, 0.6667, 0.4412], ["Si", 0.3333, 0.0, 0.4412], ["Si", 0.1667, 0.1667, 0.4412], ["Si", 0.3333, 0.5, 0.4412], ["Si", 0.5, 0.8333, 0.4412], ["Si", 0.5, 0.3333, 0.4412], ["Si", 0.6667, 0.6667, 0.4412], ["Si", 0.8333, 0.0, 0.4412], ["Si", 0.6667, 0.1667, 0.4412], ["Si", 0.8333, 0.5, 0.4412], ["Si", 0.0, 0.8333, 0.4412], ["Si", 0.0, 0.3333, 0.4412], ["C", 1.0, 0.5, 0.4273], ["C", 0.1667, 0.8333, 0.4273], ["C", 0.0, 0.0, 0.4273], ["C", 0.1667, 0.3333, 0.4273], ["C", 0.3333, 0.6667, 0.4273], ["C", 0.3333, 0.1667, 0.4273], ["C", 0.5, 0.5, 0.4273], ["C", 0.6667, 0.8333, 0.4273], ["C", 0.5, 1.0, 0.4273], ["C", 0.6667, 0.3333, 0.4273], ["C", 0.8333, 0.6667, 0.4273], ["C", 0.8333, 0.1667, 0.4273], ["Si", 1.0, 0.5, 0.3852], ["Si", 0.1667, 0.8333, 0.3852], ["Si", 0.0, 0.0, 0.3852], ["Si", 0.1667, 0.3333, 0.3852], ["Si", 0.3333, 0.6667, 0.3852], ["Si", 0.3333, 0.1667, 0.3852], ["Si", 0.5, 0.5, 0.3852], ["Si", 0.6667, 0.8333, 0.3852], ["Si", 0.5, 1.0, 0.3852], ["Si", 0.6667, 0.3333, 0.3852], ["Si", 0.8333, 0.6667, 0.3852], ["Si", 0.8333, 0.1667, 0.3852], ["C", 0.1667, 0.6667, 0.3712], ["C", 0.3333, 0.0, 0.3712], ["C", 0.1667, 0.1667, 0.3712], ["C", 0.3333, 0.5, 0.3712], ["C", 0.5, 0.8333, 0.3712], ["C", 0.5, 0.3333, 0.3712], ["C", 0.6667, 0.6667, 0.3712], ["C", 0.8333, 0.0, 0.3712], ["C", 0.6667, 0.1667, 0.3712], ["C", 0.8333, 0.5, 0.3712], ["C", 0.0, 0.8333, 0.3712], ["C", 0.0, 0.3333, 0.3712], ["H", 0.1667, 0.6667, 0.3474], ["H", 0.3333, 0.0, 0.3474], ["H", 0.1667, 0.1667, 0.3474], ["H", 0.3333, 0.5, 0.3474], ["H", 0.5, 0.8333, 0.3474], ["H", 0.5, 0.3333, 0.3474], ["H", 0.6667, 0.6667, 0.3474], ["H", 0.8333, 0.0, 0.3474], ["H", 0.6667, 0.1667, 0.3474], ["H", 0.8333, 0.5, 0.3474], ["H", 0.0, 0.8333, 0.3474], ["H", 0.0, 0.3333, 0.3474], ["Si", 0.0028, 0.5032, 1.0], ["Si", 0.1689, 0.8344, 0.9991], ["Si", 0.0013, 0.0027, 0.0007], ["Si", 0.1697, 0.3354, 0.0005], ["Si", 0.3339, 0.6665, 0.9989], ["Si", 0.3308, 0.1666, 0.9984], ["Si", 0.5033, 0.5011, 0.0012], ["Si", 0.6684, 0.8351, 0.0002], ["Si", 0.503, 0.0029, 0.9989], ["Si", 0.6707, 0.3359, 0.001], ["Si", 0.8323, 0.6651, 0.0001], ["Si", 0.8349, 0.1673, 0.0008], ["C", 0.1698, 0.6687, 0.0137], ["C", 0.3355, 0.0019, 0.0128], ["C", 0.1671, 0.1681, 0.0143], ["C", 0.3355, 0.5016, 0.014], ["C", 0.5007, 0.8344, 0.0128], ["C", 0.5007, 0.3327, 0.0133], ["C", 0.6685, 0.669, 0.0142], ["C", 0.8339, 0.0003, 0.0144], ["C", 0.6682, 0.1677, 0.0142], ["C", 0.8358, 0.5024, 0.0147], ["C", 0.0005, 0.8338, 0.0129], ["C", 0.0022, 0.3349, 0.0135], ["Si", 0.1675, 0.6672, 0.0556], ["Si", 0.3339, 0.0004, 0.0552], ["Si", 0.1668, 0.1669, 0.056], ["Si", 0.3334, 0.5003, 0.0559], ["Si", 0.4997, 0.8334, 0.0554], ["Si", 0.4996, 0.3326, 0.0556], ["Si", 0.6671, 0.6672, 0.0561], ["Si", 0.8332, 0.9999, 0.0561], ["Si", 0.6665, 0.1666, 0.056], ["Si", 0.8339, 0.5006, 0.0561], ["Si", 0.0001, 0.8331, 0.0555], ["Si", 0.0004, 0.3336, 0.0557], ["C", 0.1667, 0.5, 0.0698], ["C", 0.3333, 0.8333, 0.0698], ["C", 0.1667, 1.0, 0.0698], ["C", 0.3333, 0.3333, 0.0698], ["C", 0.5, 0.6667, 0.0698], ["C", 0.5, 0.1667, 0.0698], ["C", 0.6667, 0.5, 0.0698], ["C", 0.8333, 0.8333, 0.0698], ["C", 0.6667, 1.0, 0.0698], ["C", 0.8333, 0.3333, 0.0698], ["C", 0.0, 0.6667, 0.0698], ["C", 0.0, 0.1667, 0.0698], ["Si", 0.1667, 0.5, 0.1119], ["Si", 0.3333, 0.8333, 0.1119], ["Si", 0.1667, 1.0, 0.1119], ["Si", 0.3333, 0.3333, 0.1119], ["Si", 0.5, 0.6667, 0.1119], ["Si", 0.5, 0.1667, 0.1119], ["Si", 0.6667, 0.5, 0.1119], ["Si", 0.8333, 0.8333, 0.1119], ["Si", 0.6667, 1.0, 0.1119], ["Si", 0.8333, 0.3333, 0.1119], ["Si", 0.0, 0.6667, 0.1119], ["Si", 0.0, 0.1667, 0.1119], ["C", 0.1667, 0.6667, 0.1259], ["C", 0.3333, 0.0, 0.1259], ["C", 0.1667, 0.1667, 0.1259], ["C", 0.3333, 0.5, 0.1259], ["C", 0.5, 0.8333, 0.1259], ["C", 0.5, 0.3333, 0.1259], ["C", 0.6667, 0.6667, 0.1259], ["C", 0.8333, 0.0, 0.1259], ["C", 0.6667, 0.1667, 0.1259], ["C", 0.8333, 0.5, 0.1259], ["C", 0.0, 0.8333, 0.1259], ["C", 0.0, 0.3333, 0.1259], ["Si", 0.1667, 0.6667, 0.1679], ["Si", 0.3333, 0.0, 0.1679], ["Si", 0.1667, 0.1667, 0.1679], ["Si", 0.3333, 0.5, 0.1679], ["Si", 0.5, 0.8333, 0.1679], ["Si", 0.5, 0.3333, 0.1679], ["Si", 0.6667, 0.6667, 0.1679], ["Si", 0.8333, 0.0, 0.1679], ["Si", 0.6667, 0.1667, 0.1679], ["Si", 0.8333, 0.5, 0.1679], ["Si", 0.0, 0.8333, 0.1679], ["Si", 0.0, 0.3333, 0.1679], ["C", 1.0, 0.5, 0.1818], ["C", 0.1667, 0.8333, 0.1818], ["C", 0.0, 0.0, 0.1818], ["C", 0.1667, 0.3333, 0.1818], ["C", 0.3333, 0.6667, 0.1818], ["C", 0.3333, 0.1667, 0.1818], ["C", 0.5, 0.5, 0.1818], ["C", 0.6667, 0.8333, 0.1818], ["C", 0.5, 1.0, 0.1818], ["C", 0.6667, 0.3333, 0.1818], ["C", 0.8333, 0.6667, 0.1818], ["C", 0.8333, 0.1667, 0.1818], ["Si", 1.0, 0.5, 0.2238], ["Si", 0.1667, 0.8333, 0.2238], ["Si", 0.0, 0.0, 0.2238], ["Si", 0.1667, 0.3333, 0.2238], ["Si", 0.3333, 0.6667, 0.2238], ["Si", 0.3333, 0.1667, 0.2238], ["Si", 0.5, 0.5, 0.2238], ["Si", 0.6667, 0.8333, 0.2238], ["Si", 0.5, 1.0, 0.2238], ["Si", 0.6667, 0.3333, 0.2238], ["Si", 0.8333, 0.6667, 0.2238], ["Si", 0.8333, 0.1667, 0.2238], ["C", 0.1667, 0.6667, 0.2379], ["C", 0.3333, 0.0, 0.2379], ["C", 0.1667, 0.1667, 0.2379], ["C", 0.3333, 0.5, 0.2379], ["C", 0.5, 0.8333, 0.2379], ["C", 0.5, 0.3333, 0.2379], ["C", 0.6667, 0.6667, 0.2379], ["C", 0.8333, 0.0, 0.2379], ["C", 0.6667, 0.1667, 0.2379], ["C", 0.8333, 0.5, 0.2379], ["C", 0.0, 0.8333, 0.2379], ["C", 0.0, 0.3333, 0.2379], ["H", 0.1667, 0.6667, 0.2616], ["H", 0.3333, 0.0, 0.2616], ["H", 0.1667, 0.1667, 0.2616], ["H", 0.3333, 0.5, 0.2616], ["H", 0.5, 0.8333, 0.2616], ["H", 0.5, 0.3333, 0.2616], ["H", 0.6667, 0.6667, 0.2616], ["H", 0.8333, 0.0, 0.2616], ["H", 0.6667, 0.1667, 0.2616], ["H", 0.8333, 0.5, 0.2616], ["H", 0.0, 0.8333, 0.2616], ["H", 0.0, 0.3333, 0.2616], ["O", 0.3773, 0.1905, 0.8647], ["O", 0.0233, 0.5027, 0.6455], ["Ga", 0.1654, 0.1731, 0.9408], ["O", 0.1675, 0.0255, 0.9112], ["O", 0.2103, 0.0418, 0.696], ["Ga", 0.8511, 0.558, 0.7889], ["Ga", 0.3507, 0.4965, 0.9427], ["O", 0.5271, 0.8327, 0.8719], ["O", 0.1951, 0.5907, 0.7636], ["O", 0.1387, 0.0095, 0.8181], ["Ga", 0.3572, 0.0765, 0.8996], ["O", 0.9845, 0.313, 0.7486], ["O", 0.9954, 0.1328, 0.9145], ["O", 0.0616, 0.0258, 0.7564], ["Ga", 0.4749, 0.4189, 0.7788], ["Ga", 0.89, 0.2577, 0.7834], ["Ga", 0.7551, 0.2972, 0.8398], ["Ga", 0.9891, 0.3287, 0.6722], ["O", 0.8258, 0.1544, 0.9642], ["O", 0.1454, 0.3164, 0.6465], ["O", 0.3415, 0.6842, 0.6472], ["O", 0.6784, 0.8374, 0.9627], ["O", 0.4973, 0.1538, 0.6899], ["O", 0.3115, 0.1646, 0.9627], ["O", 0.3261, 0.2581, 0.7987], ["O", 0.6449, 0.4777, 0.8006], ["Ga", 0.0251, 0.0391, 0.8822], ["O", 0.6803, 0.4007, 0.8578], ["Ga", 0.1404, 0.8357, 0.925], ["O", 0.3357, 0.3175, 0.6951], ["O", 0.1646, 0.4777, 0.8227], ["O", 0.6601, 0.5836, 0.6942], ["Ga", 0.0358, 0.4952, 0.7364], ["O", 0.4362, 0.6427, 0.7161], ["Ga", 0.3341, 0.1252, 0.826], ["O", 0.9972, 0.9912, 0.6471], ["Y", 0.1556, 0.878, 0.7305], ["O", 0.6902, 0.3407, 0.9647], ["O", 0.4947, 0.9984, 0.6452], ["Y", 0.8278, 0.113, 0.7231], ["O", 0.4423, 0.0427, 0.8141], ["Ga", 0.6202, 0.5163, 0.8395], ["O", 0.4927, 0.3886, 0.7404], ["Ga", 0.3247, 0.3349, 0.8752], ["Ga", 0.3606, 0.5811, 0.8222], ["Ga", 0.1709, 0.6732, 0.7996], ["O", 0.4709, 0.8545, 0.7644], ["O", 0.2004, 0.8364, 0.7778], ["O", 0.3441, 0.748, 0.8224], ["O", 0.3071, 0.8313, 0.6923], ["Ga", 0.9988, 0.8195, 0.8251], ["O", 0.8087, 0.3521, 0.9155], ["O", 0.8247, 0.187, 0.6453], ["Ga", 0.7939, 0.1319, 0.8824], ["Ga", 0.5028, 0.9263, 0.8385], ["O", 0.72, 0.1092, 0.77], ["O", 0.4332, 0.4848, 0.8473], ["O", 0.3401, 0.6583, 0.9621], ["Ga", 0.3839, 0.6615, 0.7528], ["O", 0.9112, 0.3036, 0.861], ["O", 0.7371, 0.6957, 0.8541], ["O", 0.6422, 0.1136, 0.8553], ["O", 0.6928, 0.5455, 0.9091], ["Ga", 0.8534, 0.7172, 0.8912], ["Ga", 0.8692, 0.5176, 0.9419], ["Ga", 0.8411, 0.0027, 0.9402], ["Ga", 0.656, 0.9198, 0.779], ["O", 0.6445, 0.9851, 0.6922], ["O", 0.5103, 0.5118, 0.9645], ["O", 0.6364, 0.8782, 0.8183], ["O", 0.0024, 0.8615, 0.8658], ["O", 0.3067, 0.1432, 0.6445], ["O", 0.3126, 0.8864, 0.9042], ["Y", 0.8264, 0.8227, 0.6773], ["Ga", 0.8884, 0.8471, 0.7555], ["O", 0.6684, 0.3336, 0.6455], ["O", 0.5209, 0.0106, 0.9622], ["O", 0.9322, 0.8106, 0.718], ["O", 0.7426, 0.8819, 0.7483], ["O", 0.306, 0.3403, 0.9145], ["Y", 0.4779, 0.8357, 0.9246], ["Ga", 0.1751, 0.6641, 0.6686], ["O", 0.4998, 0.4878, 0.6442], ["O", 0.9951, 0.1877, 0.8045], ["O", 0.1016, 0.5179, 0.698], ["O", 0.0046, 0.5097, 0.9642], ["Ga", 0.6652, 0.1688, 0.6727], ["O", 0.4902, 0.6404, 0.9179], ["Ga", 0.6601, 0.6634, 0.9389], ["O", 0.853, 0.0139, 0.8633], ["Ga", 0.4957, 0.8419, 0.6708], ["O", 0.1861, 0.3418, 0.9634], ["O", 0.801, 0.8287, 0.9145], ["O", 0.8228, 0.2871, 0.6967], ["Ga", 0.1234, 0.1304, 0.7897], ["O", 0.9999, 0.0174, 0.964], ["O", 0.8698, 0.756, 0.7917], ["Ga", 0.6798, 0.1827, 0.943], ["Ga", 0.1675, 0.1765, 0.6729], ["O", 0.438, 0.5726, 0.7847], ["O", 0.8309, 0.3693, 0.8034], ["O", 0.5313, 0.1931, 0.9147], ["Ga", 0.3274, 0.0033, 0.6689], ["O", 0.0039, 0.6477, 0.8195], ["O", 0.0086, 0.1735, 0.6927], ["O", 0.1729, 0.8261, 0.6458], ["O", 0.8236, 0.6595, 0.6451], ["Ga", 0.657, 0.4892, 0.6607], ["Ga", 0.0549, 0.3015, 0.8392], ["Ga", 0.6895, 0.8392, 0.8565], ["O", 0.1426, 0.219, 0.8599], ["Ga", 0.4724, 0.4982, 0.708], ["O", 0.1728, 0.8335, 0.9634], ["Ga", 0.395, 0.9716, 0.7751], ["Ga", 0.6587, 0.3664, 0.8989], ["O", 0.6994, 0.0424, 0.9165], ["Ga", 0.3996, 0.2065, 0.7169], ["O", 0.813, 0.6459, 0.9631], ["O", 0.9785, 0.673, 0.9125], ["O", 0.933, 0.5745, 0.7526], ["O", 0.6473, 0.8211, 0.647], ["O", 0.3639, 0.0762, 0.7475]]}, "definitions": "The barrier for holes is the channel's valence edge less the insulator's, and that for electrons is the insulator's conduction edge less the channel's. By our own rule, the glass's valence edge passes over one filled level for every 20 anions, which in oxides usually puts it 0.2 to 0.7 eV under the highest, and with nitrogen can put it further. Its conduction edge passes over up to as many empty levels that are spread over fewer than ten atoms.", "notes_on_the_results": {"known_limit": "Against 12 measured cases on GaN and SiC, ten of this method's conduction edges were within about 0.8 eV, as often high as low. MgO's was about 3 eV too low, and that of an oxide of Al and Ti 1.5 eV too high. So a change in the barrier for electrons between insulators was no better than predicting none. "}, "run_times": ["r²SCAN and HSE06 on the channel's crystal (8 atoms): 8 s on 16 vCPUs (Intel Xeon).", "melt, quench and vibrations of the glass with PET-MAD, 6 runs (120 atoms): 2,027 to 2,249 s each on 4 vCPUs (AMD EPYC).", "r²SCAN relaxation of the glass in the DFT code, 6 runs (120 atoms): 120 to 262 s each on 16 vCPUs (AMD EPYC).", "levels of the glass in the DFT code, once with HSE06 and twice with dielectric-dependent PBE0, 6 runs (120 atoms): 415 to 576 s each on 16 vCPUs (AMD EPYC, Intel Xeon).", "melt and quench of the insulator on the channel with PET-MAD, 10 runs (290 atoms): 598 to 3,081 s each on 16 vCPUs (AMD EPYC, Intel Xeon).", "r²SCAN relaxation of the stack in the DFT code, 10 runs (386 atoms): 175 to 486 s each on 16 vCPUs (AMD EPYC, Intel Xeon)."]}